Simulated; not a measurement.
{"formula": "Ta2MoZn", "space_group": "P4/mmm", "property": "electric field gradients and quadrupole couplings", "method": {"name": "r²SCAN", "program": "dft", "known_error": "In our tests on 74 crystals, 83 quadrupole couplings of various elements lay typically 10% from the measured ones, and within 25% four times in five, though small ones can be far off."}, "notes": ["The gradients are for atoms at rest. Vzz is the tensor's principal value of largest size. A coupling is the size of eQVzz/h, for the isotope's tabulated quadrupole moment Q (Stone, IAEA, INDC(NDS)-0833, 2021).", "Spin–orbit coupling is left out, which can move the gradients at and beside Ta. In our tests it moved some heavy elements' by next to nothing, and Bi's in Bi₂Se₃ by over half."], "caution": "Some of these results are doubtful; see the notes after them.", "structure": {"cell": {"a": 3.273, "c": 6.092}, "sites": [["Ta", "2g", 0, 0, 0.2469], ["Mo", "1c", 0.5, 0.5, 0], ["Zn", "1d", 0.5, 0.5, 0.5]], "relaxed_in": "r²SCAN", "starting_structure": "a calculated one from the Alexandria database"}, "values": {"sites": {"Ta": {"Vzz_1e21_V_per_m2": -3.86, "asymmetry": 0.0, "isotope": "181Ta", "quadrupole_coupling_size_MHz": 296, "highest_NQR_line_MHz": 63.4}, "Mo": {"Vzz_1e21_V_per_m2": 3.93, "asymmetry": 0.0, "isotope": "95Mo", "quadrupole_coupling_size_MHz": 2.09, "highest_NQR_line_MHz": 0.628}, "Zn": {"Vzz_1e21_V_per_m2": -1.4, "asymmetry": 0.0, "Vzz_axis": "along c (towards a neighbouring Mo)", "isotope": "67Zn", "quadrupole_coupling_size_MHz": 4.13, "highest_NQR_line_MHz": 1.24}}}, "ground_state": {"method": "r²SCAN", "program": "dft", "energy_above_hull_meV_per_atom": 74, "magnetic_order": "none"}, "notes_on_the_results": {"notes": ["At Ta and Mo, a coarser mesh of k-points may change the gradient by up to a quarter, or by 0.04 × 10²¹ V/m² where it is small."]}, "run_times": {"this_property": ["r²SCAN single point with electric field gradients (4 atoms, 14,976 k-points): 14 s on 16 vCPUs (Intel Xeon).", "r²SCAN single point with electric field gradients (4 atoms, 5,832 k-points): 35 s on 4 vCPUs (Intel Xeon).", "Together these used 6.1 vCPU-minutes."]}}